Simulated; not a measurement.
{"formula": "Rb3VS4", "space_group": "Pnma", "property": "spin–orbit splittings at the band edges", "method": {"name": "r²SCAN with spin–orbit coupling", "program": "dft", "known_error": "In our tests on 11 semiconductors with no atom heavier than tellurium, r²SCAN's split-off energies were typically 5% under the measured ones (in Carrier and Wei, arXiv:cond-mat/0403409), while its gaps are usually too narrow, and its spin splittings have had only one test against measurement (Sakano et al., arXiv:1205.3005)."}, "notes": ["The bands, and so the gap, were made self-consistent with spin–orbit coupling, with no atom moved.", "The crystal has an inversion, which with time reversal keeps every level twofold, so no band's spins are split.", "The remaining notes are on the crystal's structure and ground state.", "The gap in r²SCAN+rVV10 is typically 20 to 30% too narrow, by our tests."], "values": {"r²SCAN_gap_without_the_coupling_eV": 1.98, "r²SCAN_gap_with_the_coupling_eV": 1.98, "valence_top_at": "Γ", "conduction_bottom_at": "Γ", "valence_spin_splitting_meV": 0, "valence_spin_splitting_coefficient_α_eV_Å": 0, "conduction_spin_splitting_meV": 0, "conduction_spin_splitting_coefficient_α_eV_Å": 0}, "structure": {"cell": {"a": 9.376, "b": 10.86, "c": 9.349}, "sites": [["Rb", "4c", 0.1463, 0.25, 0.0904], ["Rb", "8d", 0.0462, 0.5412, 0.2922], ["V", "4c", 0.2194, 0.25, 0.518], ["S", "4c", 0.0065, 0.25, 0.4298], ["S", "4c", 0.2056, 0.25, 0.7469], ["S", "8d", 0.1707, 0.5865, 0.9512]], "relaxed_in": "r²SCAN+rVV10", "starting_structure": "a measured one from the Crystallography Open Database"}, "ground_state": {"method": "r²SCAN+rVV10", "program": "dft", "energy_above_hull_meV_per_atom": 0, "magnetic_order": "none"}, "notes_on_the_results": {"notes": ["Without the coupling, neither edge is a threefold level that lies clear of the other bands, so no split-off energy is given."]}, "run_times": {"this_property": ["r²SCAN single point, 2 runs (32 atoms): 12 s (3×3×3 k-mesh) and 24 s (54 k-points) on 16 vCPUs (AMD EPYC).", "r²SCAN single point with band energies, 2 runs (32 atoms, 3×3×3 k-mesh): 15 s (bands at 4 k-points) and 29 s (bands at 47 k-points) on 16 vCPUs (AMD EPYC).", "r²SCAN+SOC single point with band energies (32 atoms, 3×3×3 k-mesh, with a search for the band edges over many further k-points): 63 s on 16 vCPUs (AMD EPYC).", "Together these used 38 vCPU-minutes."]}}